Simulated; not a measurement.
{"material": "Cu(001) on WC-ended W₂C(110) (ζ-Fe₂N structure)", "family": "metal films on conducting carbides and nitrides", "design": {"metal": "Cu(001)", "substrate": "W2C(110):WC"}, "interface": "Cu(001) on WC-ended W₂C(110) (ζ-Fe₂N structure)", "metal_structure": "fcc", "model": "A clean film on a clean face, at 0 K. It is strained to a common cell with at least six of its atoms to a layer, and never to a smaller one or a multiple of that, even where the two lattices match, so it usually meets the face at many different sites. The work of adhesion is the work to part them, or twice the metal's surface energy if that is less. The contact angle follows from it by the Young–Dupré equation.", "method": "r²SCAN+rVV10 with PAW at 450 eV, in the DFT code. The learned potential PET-MAD searched for the face's reconstruction and the film's placing, and DFT relaxed the lowest that it found, with the ceramic's lower half held and the film's outer layers rigid. There is no dipole correction. Each material's crystal and surface energy, and an insulator's band edges, were calculated once beforehand, and aren't among this design's timed runs.", "check_against_measurements": {"summary": "The work of adhesion was compared with published wetting, mostly read at second hand (Samsonov 1980, Xiao 1996, Nicholas 1998, Frage 2002, and others). Nearly all is of liquid drops, whose works were divided by 0.78, the median ratio of the liquids' measured tensions to the calculated surface energies. Only six pairs on these crystals were scored, too few for a verdict. Changes between Ag, Cu, Co and Ni on TiN were 0.89 J/m² off, against 1.68 for predicting none. The one change of substrate was 2.7 J/m² off, against a single doubtful angle for Co on ZrN, so the least change is supported only for a change of metal. On TiN and TiC, Ag, Cu, Co and Sn came out 0.5 to 1.2 J/m² too high. Pairs that reacted in the laboratory or were disputed were left out, though some are allowed here, such as Co on TiC. The angle was not scored, and the height is unchecked. Those six are all on the rock salt structure. Two that were found later, Cu on Mo₂C and Ag on Ti₂SnC, were missed by 0.1 and 0.2 J/m². The second was calculated to wet fully, so its value is just twice silver's surface energy. The other structures are unchecked, as are films of Sb, Bi and compounds.", "properties": {"work of adhesion": {"bar": "missed, with an error in a change of 1.30 J/m² where at most 0.45 was allowed, on 4 independent changes where 8 were needed", "least_change_taken_as_resolved": "1.5 J/m²"}}}, "warnings": ["This face's ending names its highest atoms, or an ionic crystal's highest cation, which needn't make up its whole outer plane."], "work_of_adhesion_J_per_m2": 3.32, "work_to_part_J_per_m2": 3.32, "work_to_part_before_sides_relax_J_per_m2": 4.27, "work_to_part_by_PET_MAD_J_per_m2": 2.73, "given_back_as_sides_relax_J_per_m2": {"film": 0.67, "ceramic": 0.28}, "contact_angle_degrees": 50, "metal_surface_energy_J_per_m2": 2.02, "ceramic_surface_energy_mean_of_both_faces_J_per_m2": 3.34, "first_layer_above_highest_ceramic_atom_angstrom": 1.45, "first_layer_to_nearest_ceramic_atom": {"Cu–W": {"least_angstrom": 2.49, "mean_angstrom": 2.62, "film_atoms": 6, "film_atoms_near_the_least": 6, "near_means_within_angstrom": 0.35}, "Cu–C": {"least_angstrom": 1.9, "mean_angstrom": 2.44, "film_atoms": 6, "film_atoms_near_the_least": 4, "near_means_within_angstrom": 0.35}}, "in_the_top_angstrom_of_a_cell_of_the_bare_face": "2 C and 2 W", "area_angstrom2": 39.9, "film_principal_strains": [0.0316, 0.0166], "angle_as_laid_between_film_shortest_in_plane_bond_and_face_shortest_repeat_degrees": 0.0, "k_mesh": [5, 3, 1], "crystals": ["W₂C is indexed in Pbcn, with a = 4.710 Å, b = 6.064 Å, c = 5.195 Å, as DFT relaxed it. It started from the Materials Project's entry mp-2034, which PET-MAD relaxed first."], "structure_relaxed_by_PET_MAD": {"cell_angstrom": [[0.0, 5.195, 0.0], [-7.679, 0.0, 0.0], [0.0, 0.0, 28.328]], "elements": ["W", "W", "C", "C", "C", "C", "W", "W", "W", "W", "W", "W", "W", "W", "C", "C", "C", "C", "W", "W", "W", "W", "W", "W", "W", "W", "C", "C", "C", "C", "W", "W", "W", "W", "W", "W", "Cu", "Cu", "Cu", "Cu", "Cu", "Cu", "Cu", "Cu", "Cu", "Cu", "Cu", "Cu", "Cu", "Cu", "Cu", "Cu", "Cu", "Cu", "Cu", "Cu", "Cu", "Cu", "Cu", "Cu"], "positions_angstrom": [[-4.642, 2.018, 5.8], [-0.802, 0.579, 5.801], [-6.541, 1.214, 5.5], [-2.702, 1.382, 5.501], [-4.028, 3.89, 6.342], [-0.188, 3.902, 6.342], [-5.946, 4.73, 6.638], [-2.106, 3.062, 6.638], [-3.294, 0.368, 7.41], [-7.132, 2.228, 7.411], [-4.407, 3.017, 8.35], [-0.568, 4.775, 8.35], [-5.637, 0.405, 9.237], [-1.797, 2.193, 9.237], [-3.704, 1.272, 9.292], [-7.544, 1.325, 9.292], [-1.036, 3.896, 10.202], [-4.876, 3.896, 10.202], [-2.965, 4.774, 10.249], [-6.804, 3.019, 10.249], [-0.288, 0.418, 11.197], [-4.129, 2.179, 11.174], [-1.552, 3.032, 12.071], [-5.393, 4.767, 12.052], [-2.695, 0.386, 13.01], [-6.554, 2.252, 12.982], [-0.776, 1.308, 13.02], [-4.632, 1.299, 12.986], [-4.36, 3.968, 15.678], [-0.506, 3.842, 15.911], [-7.662, 4.757, 13.969], [-3.79, 3.022, 13.902], [-5.213, 0.446, 14.761], [-1.283, 2.217, 14.827], [-6.158, 2.94, 15.574], [-2.427, 4.823, 15.539], [-7.103, 3.639, 17.771], [-4.475, 3.754, 17.598], [-9.522, 3.634, 17.666], [-7.415, 5.76, 16.465], [-4.626, 6.381, 17.342], [-9.671, 6.372, 17.536], [-8.352, 5.064, 19.318], [-5.795, 5.055, 19.274], [-3.239, 5.048, 19.265], [-8.349, 2.346, 19.378], [-5.761, 2.367, 19.281], [-3.25, 2.399, 19.292], [-7.071, 3.71, 21.047], [-4.512, 3.71, 21.047], [-9.631, 3.71, 21.047], [-7.071, 6.308, 21.047], [-4.512, 6.308, 21.047], [-9.631, 6.308, 21.047], [-8.351, 5.009, 22.828], [-5.791, 5.009, 22.828], [-3.232, 5.009, 22.828], [-8.351, 2.411, 22.828], [-5.791, 2.411, 22.828], [-3.232, 2.411, 22.828]]}, "structure_relaxed_by_DFT": {"cell_angstrom": [[0.0, 5.195, 0.0], [-7.679, 0.0, 0.0], [0.0, 0.0, 28.328]], "elements": ["W", "W", "C", "C", "C", "C", "W", "W", "W", "W", "W", "W", "W", "W", "C", "C", "C", "C", "W", "W", "W", "W", "W", "W", "W", "W", "C", "C", "C", "C", "W", "W", "W", "W", "W", "W", "Cu", "Cu", "Cu", "Cu", "Cu", "Cu", "Cu", "Cu", "Cu", "Cu", "Cu", "Cu", "Cu", "Cu", "Cu", "Cu", "Cu", "Cu", "Cu", "Cu", "Cu", "Cu", "Cu", "Cu"], "positions_angstrom": [[-4.642, 2.018, 5.8], [-0.802, 0.579, 5.801], [-6.541, 1.214, 5.5], [-2.702, 1.382, 5.501], [-4.028, 3.89, 6.342], [-0.188, 3.902, 6.342], [-5.946, 4.73, 6.638], [-2.106, 3.062, 6.638], [-3.294, 0.368, 7.41], [-7.132, 2.228, 7.411], [-4.407, 3.017, 8.35], [-0.568, 4.775, 8.35], [-5.637, 0.405, 9.237], [-1.797, 2.193, 9.237], [-3.704, 1.272, 9.292], [-7.544, 1.325, 9.292], [-1.036, 3.896, 10.202], [-4.876, 3.896, 10.202], [-2.965, 4.774, 10.249], [-6.804, 3.019, 10.249], [-0.302, 0.417, 11.169], [-4.139, 2.179, 11.145], [-1.553, 3.053, 12.085], [-5.412, 4.748, 12.069], [-2.702, 0.408, 12.991], [-6.561, 2.239, 12.965], [-0.793, 1.31, 13.007], [-4.651, 1.296, 12.968], [-4.343, 3.926, 15.667], [-0.488, 3.873, 15.892], [-7.664, 4.725, 13.895], [-3.825, 3.05, 13.839], [-5.176, 0.427, 14.754], [-1.256, 2.237, 14.821], [-6.141, 2.921, 15.534], [-2.43, 4.816, 15.498], [-7.102, 3.672, 17.713], [-4.465, 3.757, 17.561], [-9.542, 3.645, 17.626], [-7.386, 5.777, 16.404], [-4.598, 6.368, 17.292], [-9.66, 6.381, 17.464], [-8.349, 5.071, 19.245], [-5.79, 5.065, 19.212], [-3.226, 5.058, 19.193], [-8.341, 2.351, 19.297], [-5.77, 2.371, 19.193], [-3.247, 2.397, 19.229], [-7.068, 3.716, 20.944], [-4.508, 3.716, 20.944], [-9.627, 3.716, 20.944], [-7.068, 6.313, 20.944], [-4.508, 6.313, 20.944], [-9.627, 6.313, 20.944], [-8.348, 5.015, 22.725], [-5.788, 5.015, 22.725], [-3.228, 5.015, 22.725], [-8.348, 2.417, 22.725], [-5.788, 2.417, 22.725], [-3.228, 2.417, 22.725]]}, "run_times": ["search of a film's placings with PET-MAD (60 atoms): 49 s on 16 vCPUs (Intel Xeon).", "r²SCAN+rVV10 relaxation of a slab, 5 runs (24 to 60 atoms): 39 to 239 s each on 16 vCPUs (AMD EPYC, Intel Xeon)."]}